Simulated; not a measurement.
{"material": "amorphous SiO₂/largely crystalline HfO₂ with an oxide layer of 50% Ba and 50% La, at 3.6×10¹⁴ cations/cm²", "family": "thinner and thicker dipole layers between amorphous silica and largely crystalline hafnia", "design": {"dopant": "La", "codopant": "Ba", "share": 50, "cations": 4}, "added_cations_1e14_per_cm2": {"Ba": 1.81, "La": 1.81}, "method": "Learned potentials made this structure. NEP89 quenched the two films, and PET-MAD relaxed them, and then, with every mass set to 25 u, melted the middle of the stack at 5000 K, held it at 3200 K for 4.5 ps, cooled it to 1400 K in 9 ps and then to 100 K, and relaxed it. r²SCAN at 500 eV (PAW, Γ point, dipole correction) then relaxed it for up to 12 steps, towards 0.12 eV/Å. Atoms tagged 0 stayed where the potentials put them, and those tagged 2 moved as one body. The undoped stacks' and crystalline oxides' values were calculated beforehand in the DFT code, with the same PAW files. A threshold shift is the vacuum step of a blank, which is the same stack with a layer of HfO₂, less this stack's. The blank's layer has as many cations as this one. What HSE06 adds to the blank is taken from a blank with eight. No cell was tested for whether bonds still join the silica to the hafnia.", "check_against_measurements": "At this dose the method failed its check. With La, Al and Y, mean shifts from the blank were 0.165 V off, where predicting no shift gives 0.166, though the three came out in the measured order. From the stack with no layer, which wasn't the check's zero, they were 0.05 V off. The measured values were interpolated or scaled from other doses, and the other elements and quantities are unchecked at this one. No measured shift was compared for Ba. Measured with La alone, in other stacks: −55 mV for each 10¹⁴/cm² (Suarez-Segovia et al., IEEE Electron Device Letters), and −0.35 V from a cap of unknown dose (Sato et al., VLSI Symposium 2008).", "limits": "There is no silicon channel, gate metal or fixed charge, and the layer was put at the interface by hand. The potentials have no explicit long-range electrostatics. PET-MAD's energies favour large dipoles more than r²SCAN's do, so it probably exaggerates differences between layers. The slab's free faces can set its gap. The melt's height is fixed by an assumed volume for each oxide, which the added thickness mostly repeats.", "note": "This is one small glass. Its step scatters from glass to glass by 0.6 to 1.2 V, depending on the layer, so only the mean of many is a prediction. A state's shares are as the DFT code divides it among the atoms, and another division would give other shares.", "zero_of_the_shifts": "The blank only adds HfO₂ to HfO₂, which should shift nothing, yet its vacuum step lies 0.21 ± 0.05 V from that of the stack with no layer, for an unknown cause. So the zero of these shifts is unsure by about that much, and those from the blank were mostly more negative than the measured ones.", "threshold_shift_of_all_cells_V": {"mean": -0.642, "standard_error": 0.069, "cells": 128, "mean_from_the_stack_with_no_layer": -0.429}, "r2SCAN": {"vacuum_step_hafnia_less_silica_eV": -1.133, "slab_gap_eV": 3.781, "highest_filled_state_shares": {"O": 0.95, "Si": 0.0, "Hf": 0.04, "Ba": 0.0, "La": 0.01}, "lowest_empty_state_shares": {"O": 0.43, "Si": 0.0, "Hf": 0.56, "Ba": 0.0, "La": 0.01}, "threshold_shift_V": -1.183, "largest_force_left_eV_per_angstrom": 0.11, "dopants": {"Ba": {"effective_coordination_number": 4.33, "oxygen_bond_angstrom": 2.669, "share_of_its_oxygens_on_Si": 0.44, "share_of_its_oxygens_on_Hf": 0.78}, "La": {"effective_coordination_number": 5.3, "oxygen_bond_angstrom": 2.416, "share_of_its_oxygens_on_Si": 0.0, "share_of_its_oxygens_on_Hf": 1.0}}, "Si_O_Si_bridges": 44, "oxygens_on_one_Si": 8, "O_O_bonds": 0}, "structure_from_the_learned_potentials": {"cell_angstrom": [10.5, 10.5, 28.0], "elements": "O O Si O Si O O O O O Si Si O O O O O O O Si O O Si O O O O O Si O O O O Si O Si O Si O O Si O O O Si O O O Si O Si Si Si Si Si O O O O O O O O O Si Si Si Si O Si O Si Hf O O O Hf Hf O O O O O O Hf Hf O O O O O O O O O O O O O O O Hf Hf O O Hf Hf O O Hf Hf O O O Hf O O Hf Hf Hf O Hf O O O O O Hf O O Hf Hf O Hf O O O O Hf Hf O O Hf Hf Ba O La O Ba La O O O", "tags": "000100110111100000111011001101010000010101100100101111111100111110000000112212212121222121111221222222112111122221221122112121122211211112121112111111111", "positions_angstrom": [[3.497, 2.172, 6.223], [4.709, 10.22, 8.55], [0.591, 2.062, 8.585], [7.351, 2.512, 9.022], [2.102, 1.363, 6.233], [1.678, 7.81, 5.125], [0.873, 1.814, 10.129], [3.469, 3.805, 11.192], [9.574, 1.588, 8.241], [8.547, 0.613, 10.522], [7.118, 3.977, 9.561], [9.656, 4.848, 11.201], [6.059, 4.046, 10.764], [1.025, 2.388, 5.568], [9.637, 4.157, 6.316], [4.038, 8.484, 5.777], [7.383, 0.137, 8.192], [5.687, 0.768, 6.383], [6.021, 0.801, 10.573], [4.73, 4.786, 11.289], [10.136, 6.26, 10.496], [10.448, 8.305, 8.858], [4.77, 1.014, 9.575], [8.574, 4.362, 10.118], [1.365, 6.654, 7.506], [8.922, 6.267, 7.937], [8.197, 7.827, 10.052], [2.316, 7.765, 9.801], [2.509, 8.99, 5.883], [7.237, 9.328, 11.915], [2.26, 10.498, 5.358], [3.577, 1.252, 10.631], [4.19, 7.248, 8.154], [8.236, 1.189, 9.06], [9.948, 6.637, 5.59], [6.011, 10.142, 7.524], [7.526, 5.428, 5.896], [3.932, 7.495, 9.79], [5.747, 3.474, 6.298], [2.974, 9.127, 13.311], [4.978, 2.168, 6.838], [9.323, 7.972, 12.681], [0.577, 4.064, 11.276], [4.911, 2.234, 8.481], [9.001, 5.64, 6.445], [4.425, 8.602, 10.942], [5.216, 6.1, 6.258], [1.629, 1.094, 7.782], [0.686, 2.459, 11.582], [0.963, 3.523, 7.945], [6.003, 6.459, 13.227], [9.4, 7.115, 9.258], [4.419, 8.998, 12.557], [3.447, 2.32, 11.873], [8.075, 7.962, 11.69], [4.343, 6.083, 10.418], [5.017, 5.238, 12.819], [1.968, 2.113, 12.503], [6.573, 4.87, 8.351], [2.074, 9.091, 7.436], [7.38, 1.307, 12.823], [5.242, 10.245, 13.148], [9.916, 1.939, 12.355], [4.504, 2.333, 13.038], [7.268, 0.376, 11.508], [6.244, 4.941, 6.744], [4.938, 7.596, 6.786], [1.471, 7.997, 8.431], [6.199, 8.6, 7.058], [1.042, 6.544, 5.907], [1.518, 5.007, 5.623], [0.704, 3.779, 6.343], [9.793, 9.243, 18.657], [0.761, 8.051, 18.284], [6.276, 6.499, 21.059], [9.776, 3.976, 20.87], [6.281, 3.987, 18.717], [8.026, 5.384, 21.352], [8.022, 9.263, 22.805], [10.352, 5.768, 16.931], [6.276, 3.975, 20.868], [8.015, 8.49, 18.26], [2.776, 6.499, 21.061], [4.666, 2.739, 19.23], [4.525, 5.385, 21.351], [1.024, 0.136, 21.337], [8.029, 6.824, 22.872], [6.258, 5.75, 17.439], [9.775, 1.256, 21.051], [6.877, 1.838, 18.292], [6.8, 3.196, 14.389], [2.79, 2.137, 17.77], [3.291, 7.581, 18.197], [4.523, 9.264, 22.809], [4.526, 6.824, 22.875], [1.147, 5.031, 19.179], [6.273, 9.227, 20.856], [4.524, 4.01, 22.821], [9.776, 6.502, 21.05], [4.524, 1.568, 22.866], [9.776, 9.23, 20.854], [6.276, 7.974, 22.442], [5.695, 1.347, 14.29], [2.266, 7.473, 15.445], [2.776, 9.225, 20.855], [8.638, 2.828, 13.558], [9.789, 4.539, 18.358], [4.604, 5.24, 19.273], [5.3, 3.315, 16.778], [1.025, 5.384, 21.35], [9.776, 7.972, 22.437], [1.026, 4.011, 22.822], [1.025, 1.568, 22.868], [5.036, 7.746, 13.429], [2.776, 7.973, 22.442], [2.775, 1.251, 21.05], [2.762, 4.886, 17.033], [2.559, 9.342, 18.696], [9.776, 2.718, 22.45], [6.275, 2.717, 22.448], [4.339, 0.735, 15.693], [8.346, 1.76, 16.892], [8.024, 4.01, 22.824], [7.132, 0.728, 15.669], [2.774, 3.975, 20.866], [4.381, 10.321, 18.964], [6.747, 6.208, 14.618], [4.524, 0.135, 21.336], [1.021, 6.823, 22.872], [6.275, 1.252, 21.054], [6.507, 4.597, 15.844], [3.023, 3.946, 18.738], [8.025, 1.568, 22.87], [3.591, 9.053, 15.438], [0.951, 0.007, 19.236], [9.067, 4.658, 12.703], [7.993, 3.866, 16.95], [1.024, 9.263, 22.808], [1.722, 6.53, 17.14], [8.025, 0.138, 21.336], [9.572, 0.077, 17.144], [5.244, 8.55, 16.323], [4.786, 1.433, 17.695], [2.775, 2.717, 22.446], [1.155, 7.26, 12.909], [2.346, 9.921, 16.759], [1.099, 1.466, 16.496], [9.555, 2.295, 15.19], [7.746, 8.674, 15.537], [5.713, 7.66, 18.53], [7.032, 6.743, 12.027], [8.031, 5.032, 19.29], [10.126, 2.649, 17.868]]}, "structure_after_r2SCAN": {"cell_angstrom": [10.5, 10.5, 28.0], "elements": "O O Si O Si O O O O O Si Si O O O O O O O Si O O Si O O O O O Si O O O O Si O Si O Si O O Si O O O Si O O O Si O Si Si Si Si Si O O O O O O O O O Si Si Si Si O Si O Si Hf O O O Hf Hf O O O O O O Hf Hf O O O O O O O O O O O O O O O Hf Hf O O Hf Hf O O Hf Hf O O O Hf O O Hf Hf Hf O Hf O O O O O Hf O O Hf Hf O Hf O O O O Hf Hf O O Hf Hf Ba O La O Ba La O O O", "tags": "000100110111100000111011001101010000010101100100101111111100111110000000112212212121222121111221222222112111122221221122112121122211211112121112111111111", "positions_angstrom": [[3.497, 2.172, 6.223], [4.709, 10.22, 8.55], [0.591, 2.062, 8.585], [7.341, 2.504, 8.994], [2.102, 1.363, 6.233], [1.678, 7.81, 5.125], [0.791, 1.87, 10.146], [3.376, 3.827, 11.027], [9.574, 1.588, 8.241], [8.492, 0.632, 10.542], [7.084, 3.955, 9.555], [9.565, 4.885, 11.207], [6.007, 4.016, 10.742], [1.025, 2.388, 5.568], [9.637, 4.157, 6.316], [4.038, 8.484, 5.777], [7.383, 0.137, 8.192], [5.687, 0.768, 6.383], [5.953, 0.852, 10.57], [4.662, 4.764, 11.226], [10.045, 6.286, 10.487], [10.448, 8.305, 8.858], [4.722, 1.016, 9.558], [8.535, 4.339, 10.113], [1.365, 6.654, 7.506], [8.922, 6.267, 7.937], [8.141, 7.89, 9.968], [2.296, 7.735, 9.795], [2.509, 8.99, 5.883], [7.113, 9.34, 11.866], [2.26, 10.498, 5.358], [3.475, 1.244, 10.549], [4.19, 7.248, 8.154], [8.236, 1.189, 9.06], [9.948, 6.637, 5.59], [6.011, 10.142, 7.524], [7.526, 5.428, 5.896], [3.916, 7.501, 9.774], [5.747, 3.474, 6.298], [2.851, 9.094, 13.209], [4.978, 2.168, 6.838], [9.21, 8.008, 12.593], [0.494, 4.122, 11.318], [4.911, 2.234, 8.481], [9.001, 5.64, 6.445], [4.378, 8.645, 10.88], [5.216, 6.1, 6.258], [1.629, 1.094, 7.782], [0.576, 2.513, 11.603], [0.963, 3.523, 7.945], [5.923, 6.476, 13.099], [9.365, 7.148, 9.237], [4.32, 9.014, 12.494], [3.332, 2.357, 11.746], [7.972, 7.993, 11.605], [4.35, 6.101, 10.396], [4.926, 5.235, 12.762], [1.896, 2.158, 12.455], [6.573, 4.87, 8.351], [2.074, 9.091, 7.436], [7.256, 1.313, 12.821], [5.081, 10.298, 13.068], [9.822, 2.01, 12.409], [4.42, 2.436, 12.875], [7.185, 0.397, 11.499], [6.244, 4.941, 6.744], [4.938, 7.596, 6.786], [1.471, 7.997, 8.431], [6.199, 8.6, 7.058], [1.042, 6.544, 5.907], [1.518, 5.007, 5.623], [0.704, 3.779, 6.343], [9.256, 9.3, 18.56], [0.229, 8.152, 18.123], [5.708, 6.624, 20.914], [9.208, 4.1, 20.724], [5.743, 4.11, 18.564], [7.458, 5.508, 21.206], [7.454, 9.387, 22.66], [9.836, 5.832, 16.767], [5.708, 4.099, 20.722], [7.506, 8.534, 18.115], [2.208, 6.623, 20.916], [4.132, 2.89, 19.044], [3.957, 5.509, 21.206], [0.456, 0.261, 21.192], [7.461, 6.948, 22.726], [5.688, 5.802, 17.238], [9.207, 1.38, 20.906], [6.333, 1.926, 18.183], [6.581, 3.226, 14.316], [2.304, 2.3, 17.575], [2.758, 7.686, 18.05], [3.955, 9.388, 22.664], [3.958, 6.948, 22.729], [0.6, 5.177, 19.032], [5.705, 9.351, 20.711], [3.956, 4.134, 22.675], [9.208, 6.626, 20.904], [3.955, 1.692, 22.721], [9.208, 9.354, 20.709], [5.708, 8.098, 22.297], [5.429, 1.394, 14.226], [1.784, 7.61, 15.317], [2.208, 9.349, 20.71], [8.415, 2.902, 13.5], [9.228, 4.669, 18.24], [4.056, 5.377, 19.123], [4.855, 3.318, 16.522], [0.456, 5.508, 21.205], [9.208, 8.096, 22.291], [0.458, 4.135, 22.677], [0.457, 1.692, 22.723], [4.983, 7.766, 13.31], [2.208, 8.097, 22.297], [2.207, 1.375, 20.905], [2.256, 5.016, 16.886], [2.037, 9.433, 18.575], [9.208, 2.842, 22.304], [5.707, 2.841, 22.303], [3.965, 0.753, 15.522], [7.85, 1.86, 16.856], [7.456, 4.134, 22.679], [6.761, 0.741, 15.612], [2.206, 4.099, 20.721], [3.823, 10.455, 18.84], [6.653, 6.233, 14.499], [3.956, 0.259, 21.19], [0.453, 6.947, 22.726], [5.707, 1.376, 20.908], [6.085, 4.657, 15.679], [2.474, 4.089, 18.595], [7.457, 1.692, 22.725], [3.183, 9.172, 15.348], [0.418, 0.106, 19.084], [8.928, 4.729, 12.684], [7.488, 3.961, 16.901], [0.456, 9.387, 22.663], [1.193, 6.642, 16.986], [7.457, 0.262, 21.191], [9.036, 0.16, 17.094], [4.811, 8.598, 16.192], [4.256, 1.55, 17.539], [2.207, 2.841, 22.3], [1.024, 7.244, 12.801], [1.907, 10.054, 16.641], [0.542, 1.504, 16.493], [9.166, 2.368, 15.194], [7.371, 8.735, 15.415], [5.208, 7.722, 18.389], [6.942, 6.746, 11.887], [7.457, 5.211, 19.151], [9.575, 2.758, 17.857]]}, "run_times": ["melt and quench of 2 cells with the learned potential PET-MAD, 64 runs (153 atoms): 1,863 to 4,908 s each on 4 vCPUs (AMD EPYC, Intel Xeon).", "r²SCAN relaxation, 128 runs (153 atoms): 119 to 816 s each on 16 vCPUs (AMD EPYC, Intel Xeon).", "HSE06 single point, 4 runs (153 atoms): 329 to 444 s each on 16 vCPUs (AMD EPYC)."]}